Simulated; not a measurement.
{"formula": "LaGaO3", "space_group": "Pnma", "property": "formation and cohesive energy", "units": {"formation energy": "eV per atom", "cohesive energy": "eV per atom"}, "notes": ["The measured volume is a single paper's, mostly at room temperature, and other papers' can differ from it by 1 or 2%.", "These energies are for 0 K, without zero-point motion, and without spin–orbit coupling unless their method names it.", "The starting structure is a measured one from the Crystallography Open Database, with 20 atoms in the primitive cell.", "A method without structure_from relaxed the crystal itself. Its time sums all of its runs on this crystal, with any search of magnetic orders. A method with structure_from starts from that ground state, whose runs its time leaves out, and so does one with relaxed_again_from, which then relaxes the crystal by its own method. Runs on elements and free atoms, which many crystals share, are mostly left out too. Machines differ, so like runs' times can differ severalfold. K-points are counted before symmetry."], "calculated": {"the local density approximation": [{"method": "LDA", "program": "our DFT code", "notes": ["Its PAW files were made for PBE, and in tests two programs' LDA formation energies typically differed by 0.01 eV per atom, and by 0.02 in oxides."], "values": {"formation energy": -3.043}, "volume_above_measured_percent": -3.4, "vCPU_hours": 0.07, "longest_run": "Our DFT code, LDA relaxation (20 atoms, 36 k-points, 7 steps): 23 s on 4 vCPUs (AMD EPYC)"}], "GGAs": [{"method": "BLYP", "program": "our DFT code", "values": {"formation energy": -2.687}, "volume_above_measured_percent": 7.9, "vCPU_hours": 0.087, "longest_run": "Our DFT code, BLYP relaxation (20 atoms, 36 k-points, 10 steps): 38 s on 4 vCPUs (AMD EPYC)"}, {"method": "PBE", "program": "VASP 6.6.1", "values": {"formation energy": -2.646}, "volume_above_measured_percent": 4.0}, {"method": "PBE", "program": "our DFT code", "values": {"formation energy": -2.647}, "volume_above_measured_percent": 3.8, "vCPU_hours": 0.12, "longest_run": "Our DFT code, PBE relaxation (20 atoms, 36 k-points, 8 steps): 52 s on 4 vCPUs (Intel Xeon)"}, {"method": "PBEsol", "program": "our DFT code", "values": {"formation energy": -2.771}, "volume_above_measured_percent": -0.3, "vCPU_hours": 0.066, "longest_run": "Our DFT code, PBEsol relaxation (20 atoms, 36 k-points, 7 steps): 24 s on 4 vCPUs (AMD EPYC)"}, {"method": "PBEsol", "program": "VASP 6.6.1", "values": {"formation energy": -2.773}, "volume_above_measured_percent": -0.1}, {"method": "revPBE", "program": "our DFT code", "values": {"formation energy": -2.483}, "volume_above_measured_percent": 6.0, "vCPU_hours": 0.077, "longest_run": "Our DFT code, revPBE relaxation (20 atoms, 36 k-points, 8 steps): 31 s on 4 vCPUs (AMD EPYC)"}, {"method": "RPBE", "program": "our DFT code", "values": {"formation energy": -2.465}, "volume_above_measured_percent": 6.9, "vCPU_hours": 0.077, "longest_run": "Our DFT code, RPBE relaxation (20 atoms, 36 k-points, 8 steps): 26 s on 4 vCPUs (AMD EPYC)"}], "GGAs with dispersion forces": [{"method": "BEEF-vdW", "program": "VASP 6.6.1", "values": {"formation energy": -2.676}, "volume_above_measured_percent": 5.1}, {"method": "optB86b-vdW", "program": "VASP 6.6.1", "values": {"formation energy": -2.875}, "volume_above_measured_percent": 1.6}, {"method": "optB88-vdW", "program": "VASP 6.6.1", "values": {"formation energy": -2.929}, "volume_above_measured_percent": 2.8}, {"method": "PBE+D3", "program": "our DFT code", "values": {"formation energy": -2.756}, "volume_above_measured_percent": 1.6, "vCPU_hours": 0.12, "longest_run": "Our DFT code, PBE+D3 relaxation (20 atoms, 36 k-points, 8 steps): 50 s on 4 vCPUs (Intel Xeon)"}, {"method": "rev-vdW-DF2", "program": "VASP 6.6.1", "values": {"formation energy": -2.852}, "volume_above_measured_percent": 1.8}, {"method": "revPBE+D3", "program": "our DFT code", "values": {"formation energy": -2.692}, "volume_above_measured_percent": 1.7, "vCPU_hours": 0.074, "longest_run": "Our DFT code, revPBE+D3 relaxation (20 atoms, 36 k-points, 8 steps): 28 s on 4 vCPUs (AMD EPYC)"}, {"method": "rVV10", "program": "VASP 6.6.1", "values": {"formation energy": -2.845}, "volume_above_measured_percent": 5.5}, {"method": "vdW-DF-cx", "program": "VASP 6.6.1", "values": {"formation energy": -2.835}, "volume_above_measured_percent": 0.4}, {"method": "vdW-DF2", "program": "VASP 6.6.1", "values": {"formation energy": -2.871}, "volume_above_measured_percent": 10.5}, {"method": "vdW-DF3-opt2", "program": "VASP 6.6.1", "values": {"formation energy": -2.889}, "volume_above_measured_percent": 1.3}], "meta-GGAs": [{"method": "LAK", "program": "VASP 6.6.1", "values": {"formation energy": -2.963}, "volume_above_measured_percent": 3.5, "notes_on_the_results": {"notes": ["Its formation energy is from double hcp La (space group P6_3/mmc, antiferromagnetic in LAK, unlike the real metal), α-Ga (space group Cmce) and O₂ molecules."]}}, {"method": "MS2", "program": "VASP 6.6.1", "values": {"formation energy": -2.775}, "volume_above_measured_percent": 0.1}, {"method": "revTPSS", "program": "VASP 6.6.1", "notes": ["In our tests this functional took one or more elements, which it isn't run on, to energies that seem too low by over 0.1 eV per atom. A compound could do the same."], "values": {"formation energy": -2.762}, "volume_above_measured_percent": 1.1}, {"method": "r²SCAN", "program": "our DFT code", "values": {"formation energy": -2.966, "cohesive energy": 6.02}, "volume_above_measured_percent": 0.3, "vCPU_hours": 0.13, "longest_run": "Our DFT code, r²SCAN relaxation (20 atoms, 36 k-points, 7 steps): 47 s on 4 vCPUs (AMD EPYC)"}, {"method": "r²SCAN", "program": "VASP 6.6.1", "values": {"formation energy": -2.963, "cohesive energy": 6.0}, "volume_above_measured_percent": 0.7}, {"method": "r²SCAN", "program": "ABINIT 10.8.3", "notes": ["With this program's PAW files, the formation energies of some oxides, nitrides and fluorides lay 0.04 to 0.07 eV per atom from another program's in tests."], "values": {"formation energy": -2.94}, "volume_above_measured_percent": 0.8}, {"method": "r²SCAN+D3", "program": "our DFT code", "values": {"formation energy": -3.021}, "volume_above_measured_percent": -0.6, "vCPU_hours": 0.11, "longest_run": "Our DFT code, r²SCAN+D3 relaxation (20 atoms, 36 k-points, 6 steps): 27 s on 4 vCPUs (AMD EPYC)"}, {"method": "r²SCAN+D4", "program": "our DFT code", "values": {"formation energy": -3.028}, "volume_above_measured_percent": -0.4, "vCPU_hours": 0.13, "longest_run": "Our DFT code, r²SCAN+D4 relaxation (20 atoms, 36 k-points, 6 steps): 32 s on 4 vCPUs (AMD EPYC)"}, {"method": "r²SCAN+rVV10", "program": "our DFT code", "values": {"formation energy": -3.044, "cohesive energy": 6.21}, "volume_above_measured_percent": -0.6, "vCPU_hours": 0.21, "longest_run": "Our DFT code, r²SCAN+rVV10 single point (20 atoms, 36 k-points, spin-polarised): 25 s on 4 vCPUs (AMD EPYC)"}], "hybrid functionals": [{"method": "B3LYP", "program": "our DFT code", "values": {"formation energy": -2.876}, "volume_above_measured_percent": 3.6, "vCPU_hours": 1.3, "longest_run": "Our DFT code, B3LYP relaxation (20 atoms, 18 k-points, 7 steps): 3.4 min on 16 vCPUs (Intel Xeon)"}, {"method": "HSE06", "program": "our DFT code", "values": {"formation energy": -2.799}, "volume_above_measured_percent": 0.2, "vCPU_hours": 1.6, "longest_run": "Our DFT code, HSE06 relaxation (20 atoms, 18 k-points, 5 steps): 4.7 min on 16 vCPUs (Intel Xeon)"}, {"method": "HSE06", "program": "VASP 6.6.1", "values": {"formation energy": -2.796}, "volume_above_measured_percent": 0.3}, {"method": "HSE06+D3", "program": "our DFT code", "values": {"formation energy": -2.926}, "volume_above_measured_percent": -2.6, "vCPU_hours": 1.7, "longest_run": "Our DFT code, HSE06+D3 relaxation (20 atoms, 18 k-points, 6 steps): 4.3 min on 16 vCPUs (AMD EPYC)"}, {"method": "HSEsol", "program": "our DFT code", "values": {"formation energy": -2.91}, "volume_above_measured_percent": -2.5, "vCPU_hours": 1.2, "longest_run": "Our DFT code, HSEsol relaxation (20 atoms, 18 k-points, 6 steps): 2.6 min on 16 vCPUs (AMD EPYC)"}, {"method": "PBE0", "program": "our DFT code", "values": {"formation energy": -2.828}, "volume_above_measured_percent": 0.1, "vCPU_hours": 0.86, "longest_run": "Our DFT code, PBE0 relaxation (20 atoms, 18 k-points, 5 steps): 95 s on 16 vCPUs (AMD EPYC)"}, {"method": "r²SCAN0", "program": "our DFT code", "values": {"formation energy": -3.045}, "volume_above_measured_percent": -1.6, "vCPU_hours": 0.94, "longest_run": "Our DFT code, r²SCAN0 relaxation (20 atoms, 18 k-points, 6 steps): 2.0 min on 16 vCPUs (AMD EPYC)"}, {"method": "r²SCANh", "program": "our DFT code", "values": {"formation energy": -2.998}, "volume_above_measured_percent": -0.5, "vCPU_hours": 0.93, "longest_run": "Our DFT code, r²SCANh relaxation (20 atoms, 18 k-points, 6 steps): 95 s on 16 vCPUs (AMD EPYC)"}]}, "without_a_value": [{"methods": ["AM05 in VASP"], "why": "It ran, and gave no value of this that we count. Its report says: Elemental O couldn't be calculated in AM05, so there is no formation energy."}, {"methods": ["SCAN in VASP"], "why": "It gave no result. The electrons did not reach self-consistency."}, {"methods": ["r²SCAN-L in VASP"], "why": "Our set-up doesn't run it."}, {"methods": ["OFR2 in VASP"], "why": "Our set-up doesn't run it."}]}